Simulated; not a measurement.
{"formula": "CuAlO2", "space_group": "P6_3/mmc", "property": "orbital make-up of the electronic states", "method": {"name": "r²SCAN, with Löwdin's projections of the states", "program": "our DFT code", "known_error": "In our tests on 61 crystals, our DFT code and VASP agreed within 0.05 eV on a centre and 1 point on a share nine times in ten, but another choice of orbitals often changes a share by 10 to 60% of itself, and typically moves a centre by 0.1 eV, or by 0.3 for an early metal's d and 0.7 for a metal's p."}, "notes": ["Our DFT code projects the states on free atoms' orbitals, made orthogonal by Löwdin's method, and our own script averages over energy, so counts and shares are approximate.", "A shell's centre is the mean energy of the middle 80% of its filled states, over all its element's atoms, and its marks are the means around their 10% and 90% points. Its count includes its share of the bonds, so a formally empty shell has one too.", "What a shell has below the lowest energy that is counted, as in the 2s bands of N, O and F, is left out, so its count can be short.", "Energies are from the valence-band top, and states are counted down to −12 eV. A shell may have gaps between its marks, so its centre is a mean and needn't be a level. Weight in a distant band can pull a mark far out, and the centre too.", "The shares of the highest filled and the lowest empty state are means over any states that are degenerate with them. Those within 0.3 eV can differ, since a flatter band nearby can outweigh that state.", "The remaining notes are on the crystal's structure and ground state.", "r²SCAN puts Cu's and Ag's filled d levels too high, so such a compound's gap is typically 0.8 to 1.5 eV too narrow, and can close."], "caution": "Some of these results are doubtful; see the notes after them.", "values": {"filled_shells": {"Cu 3d": {"electrons_per_atom": 9.6, "centre_eV": -1.7, "lower_mark_eV": -3.6, "upper_mark_eV": -0.8}, "Al 3p": {"electrons_per_atom": 0.7, "centre_eV": -5.96, "lower_mark_eV": -7.6, "upper_mark_eV": -3.2}, "O 2p": {"electrons_per_atom": 5.2, "centre_eV": -5.13, "lower_mark_eV": -7.7, "upper_mark_eV": -2.8}}, "shares_within_0.3_eV_of_the_valence_band_top_percent": {"Cu 3d": 75, "O 2p": 15, "the rest": 10}, "shares_within_0.3_eV_of_the_conduction_band_bottom_percent": {"Cu 3d": 31, "O 2p": 13, "Al 3p": 1, "the rest": 55}, "shares_of_the_highest_filled_state_percent": {"Cu 3d": 73, "O 2p": 18, "the rest": 8}, "shares_of_the_lowest_empty_state_percent": {"Cu 3d": 33, "O 2p": 9, "the rest": 58}}, "structure": {"cell": {"a": 2.845, "c": 11.295}, "sites": [["Cu", "2c", "1/3", "2/3", 0.25], ["Al", "2a", 0, 0, 0], ["O", "4f", "1/3", "2/3", 0.0853]], "relaxed_in": "r²SCAN", "starting_structure": "a measured one from the Crystallography Open Database"}, "ground_state": {"method": "r²SCAN", "program": "our DFT code", "energy_above_hull_meV_per_atom": 0, "magnetic_order": "none"}, "notes_on_the_results": {"notes": ["The rest of the states lies in shells that aren't named, such as most elements' outer s, or in no orbital, as between the atoms. At the conduction-band bottom it is so large that the named shells are a poor description. Most metals' empty p shells aren't projected on, so their neighbours' counts and shares take in part of that weight."]}, "run_times": {"this_property": ["Our DFT code, r²SCAN single point with density of states (8 atoms, 300 k-points, 2,420-point k-mesh for the density of states): 18 s on 4 vCPUs (AMD EPYC)."]}}